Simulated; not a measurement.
{"formula": "Ce3Al", "space_group": "P6_3/mmc", "property": "relaxed structure and ground state", "method": {"name": "MS2", "program": "VASP 6.6.1", "in_general": "The crystal is relaxed with density functional theory in VASP, a plane-wave PAW code, using MS2, a meta-GGA functional, with spin. DFT starts from a learned potential's guess (PET-MAD or PET-OMat) where that lies near the starting structure, and from the starting structure too where the guess goes far. A few collinear magnetic orders are tried wherever a moment survives, and the relaxation keeps the starting symmetry unless such an order lowers it. All this is at 0 K, for perfectly ordered crystals, without zero-point energy, spin–orbit coupling, a Hubbard U or long-range dispersion forces. VASP gives the energies, forces and stresses, and our own optimiser moves the atoms and the cell, with the stress corrected for the finite cutoff. In our tests, runs on one structure settled in states up to 0.17 eV per atom apart, and volumes were up to 8% too small.", "caveats": ["In our tests on magnetic metals, MS2's runs in VASP on one structure settled in states up to 0.17 eV per atom apart."]}, "notes": ["Ce's 4f electrons are in the valence. Functionals often place such levels poorly, and we haven't tested MS2 on them."], "caution": "Some of these results are doubtful; see the notes after them.", "structure": {"cell": {"a": 6.69, "c": 5.293}, "sites": [["Ce", "6h", 0.8194, 0.6388, 0.25], ["Al", "2c", "1/3", "2/3", 0.25]], "relaxed_in": "MS2", "starting_structure": "a measured one from the Crystallography Open Database", "before_relaxation": {"space_group": "P6_3/mmc", "cell": {"a": 7.043, "c": 5.451}, "sites": [["Ce", "6h", 0.8238, 0.6476, 0.25], ["Al", "2c", "1/3", "2/3", 0.25]]}}, "values": {"volume_Å3_per_atom": 25.64, "density_g_per_cm3": 7.24, "formation_energy_eV_per_atom": -0.185, "band_gap_eV": 0.0, "magnetic_order": "ferromagnetic", "net_spin_moment_μB_per_formula_unit": 3.03, "largest_atomic_spin_moment_μB": 0.86}, "measured": ["Measured at an unlisted temperature: a = 7.043 Å and c = 5.451 Å (Havinga, Journal of the Less-Common Metals 41, 241, 1975; COD 1540060). The relaxed volume is 12.4% smaller. In the measured cell, the relaxed fractional coordinates put every atom within 0.06 Å of its measured place."], "notes_on_the_results": {"notes": ["Relaxed Ce₃Al: space group P6_3/mmc, 8 atoms in the primitive cell, 25.64 Å³ per atom, 7.24 g/cm³", "Neighbours: Ce has 8 Ce (2 at 3.07, 4 at 3.37 and 2 at 3.62 Å) and 4 Al (2 at 3.18 and 2 at 3.35 Å) [anticuboctahedron]. Al has 12 Ce (6 at 3.18 and 6 at 3.35 Å) [anticuboctahedron].", "DFT ends in this structure both from the starting structure and from a learned potential's guess.", "Formation energy: −0.185 eV per atom, from fcc Ce (space group Fm-3m) and fcc Al (space group Fm-3m).", "Magnetism: undecided, since the lowest states are too close to rank with confidence. One has opposed spins and no net moment, and the results here are for another, which is ferromagnetic, with a net moment of 3.03 μB per formula unit (μ₀M = 0.345 T). The moments within atomic spheres, whose radii are about 0.4 of each atom's shortest bond and so grow with it, are Ce 0.86, Al −0.04 μB.", "This is the lowest state found from 15 collinear starts. On the structure relaxed from parallel spins, rougher runs with fewer k-points give the states these energies in meV per Ce, by the share of Ce–Ce pairs that are opposed: parallel, 0; none at 3.06 Å, half at 3.38 Å and none at 3.62 Å, +4.7; none at 3.06 Å, half at 3.38 Å and 2/3 at 3.62 Å, +7.6; 1/3 at 3.06 Å, 1/4 at 3.38 Å and 1/3 at 3.62 Å, +10.2. With each relaxed and with the full k-points, the best other state lies 2.1 meV per Ce higher. The list leaves out further states, from +12.5 up.", "Band gap (MS2): none, so it is a metal. The density of states at the Fermi level, averaged over about 0.1 eV, is 1.75 per eV per atom. Its spin polarisation is 35%, in favour of the majority spin."]}, "run_times": {"this_calculation": ["VASP, MS2 single point, 12 runs (8 atoms, light settings): from 4.0 min (36 k-points, spin-polarised) to 26 min (150 k-points, spin-polarised) on 4 vCPUs (AMD EPYC), summing to 2.7 h.", "VASP, MS2 single point, 9 runs (spin-polarised): from 5.9 min (8 atoms, 288 k-points) to 2.8 h (32 atoms, 72 k-points, light settings) on 16 vCPUs, summing to 5.9 h.", "VASP, MS2 single point (32 atoms, 72 k-points, spin-polarised): 2.0 h on 32 vCPUs (AMD EPYC).", "The learned potential PET-OMat, finite-difference Hessian to precondition DFT's relaxation, 5 runs: from 10 s (8 atoms) to 17 s (32 atoms) on 4 vCPUs (AMD EPYC), summing to 65 s.", "VASP, MS2 relaxation, 4 runs (spin-polarised): from 11 min (8 atoms, 288 k-points, 3 steps) to 43 min (16 atoms, 75 k-points, 6 steps) on 16 vCPUs, summing to 84 min.", "VASP, MS2 relaxation (32 atoms, 24 k-points, spin-polarised, 10 steps): 4.7 h on 32 vCPUs (AMD EPYC).", "VASP, MS2 single point with band energies (8 atoms, 288 k-points, bands at 68 k-points, spin-polarised): 15 min on 16 vCPUs (AMD EPYC).", "Together these used 346 vCPU-hours."]}}